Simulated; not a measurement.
{"formula": "ScTa3C4", "space_group": "Cmmm", "property": "plasma frequency and Fermi velocity", "method": {"name": "r²SCAN", "program": "The DFT code and BoltzTraP2 26.3.1", "known_error": "In our tests on 28 metals, its plasma frequencies missed the measured ones by 13% in the median and were mostly too high, most of all in the magnets Fe and FeSn, at 1.7 and 2.6 times the measured."}, "notes": ["BoltzTraP2 interpolated the bands from 984 irreducible k-points. The sums over the Fermi surface are at 300 K, without spin–orbit coupling. The plasma frequency is Drude's, unscreened. All electrons are taken to have one mean free path λ, which isn't calculated. Correlations that make electrons heavier are left out."], "structure": {"cell": {"a": 6.367, "b": 8.967, "c": 3.171}, "sites": [["Sc", "2a", 0, 0, 0], ["Ta", "2b", 0.5, 0, 0], ["Ta", "4f", 0.25, 0.25, 0.5], ["C", "4h", 0.2585, 0, 0.5], ["C", "4i", 0, 0.253, 0]], "relaxed_in": "r²SCAN", "starting_structure": "a calculated one from the Alexandria database"}, "values": {"plasma_frequency_eV": 5.77, "rms_fermi_velocity_1e5_m_per_s": 7.5, "resistivity_times_mean_free_path_1e-16_ohm_m2": 11.6, "lowest_plasma_frequency_eV": 5.4, "highest_plasma_frequency_eV": 5.98, "resistivity_times_mean_free_path_along_best_axis_1e-16_ohm_m2": 10.6, "resistivity_times_mean_free_path_along_worst_axis_1e-16_ohm_m2": 13.4}, "ground_state": {"method": "r²SCAN", "program": "dft", "energy_above_hull_meV_per_atom": 0, "magnetic_order": "none"}, "notes_on_the_results": {"notes": ["The plasma frequency is 5.98 eV along b, 5.91 along a and 5.40 along c, with a root mean square of 5.77. On their own k-mesh, these sums have 0.26 states per eV and atom at the Fermi level.", "The resistivity times λ is 10.6 × 10⁻¹⁶ Ω m² along b, 11.3 along a and 13.4 along c, with a harmonic mean of 11.6."]}, "run_times": {"this_property": ["r²SCAN single point with band energies (8 atoms, 432 k-points, bands at 152 k-points): 17 s on 4 vCPUs (AMD EPYC).", "r²SCAN single point with band energies, 4 runs (8 atoms, 432 k-points): from 8 s (bands at 320 k-points) to 15 s (bands at 984 k-points) on 16 vCPUs (AMD EPYC), summing to 47 s.", "BoltzTraP2, band interpolation and Boltzmann transport, 3 runs (8 atoms, 6 bands): from 9 s (152 irreducible k-points) to 13 s (984 irreducible k-points) on 4 vCPUs (AMD EPYC), summing to 32 s.", "Together these used 16 vCPU-minutes."]}}